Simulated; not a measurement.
{"formula": "La2Ir", "space_group": "Pnma", "property": "plasma frequency and Fermi velocity", "method": {"name": "r²SCAN", "program": "The DFT code and BoltzTraP2 26.3.1", "known_error": "In our tests on 28 metals, its plasma frequencies missed the measured ones by 13% in the median and were mostly too high, most of all in the magnets Fe and FeSn, at 1.7 and 2.6 times the measured."}, "notes": ["BoltzTraP2 interpolated the bands from 1638 irreducible k-points. The sums over the Fermi surface are at 300 K, without spin–orbit coupling. The plasma frequency is Drude's, unscreened. All electrons are taken to have one mean free path λ, which isn't calculated. Correlations that make electrons heavier are left out."], "values": {"plasma_frequency_eV": 2.21, "rms_fermi_velocity_1e5_m_per_s": 3.04, "resistivity_times_mean_free_path_1e-16_ohm_m2": 32.1, "lowest_plasma_frequency_eV": 2.17, "highest_plasma_frequency_eV": 2.24, "resistivity_times_mean_free_path_along_best_axis_1e-16_ohm_m2": 31.2, "resistivity_times_mean_free_path_along_worst_axis_1e-16_ohm_m2": 32.7}, "structure": {"cell": {"a": 13.671, "b": 4.297, "c": 6.9}, "sites": [["La", "4c", 0.0106, 0.25, 0.2321], ["La", "4c", 0.2418, 0.25, 0.9211], ["Ir", "4c", 0.3704, 0.25, 0.587]], "relaxed_in": "r²SCAN", "starting_structure": "a calculated one from the Alexandria database"}, "ground_state": {"method": "r²SCAN", "program": "dft", "energy_above_hull_meV_per_atom": 0, "magnetic_order": "none"}, "notes_on_the_results": {"notes": ["The plasma frequency is 2.24 eV along c, 2.22 along b and 2.17 along a, with a root mean square of 2.21. On their own k-mesh, these sums have 0.68 states per eV and atom at the Fermi level.", "The resistivity times λ is 31.2 × 10⁻¹⁶ Ω m² along b, 32.6 along c and 32.7 along a, with a harmonic mean of 32.1."]}, "run_times": {"this_property": ["r²SCAN single point with band energies, 10 runs (12 atoms, 112 k-points): from 15 s (bands at 48 k-points) to 58 s (bands at 819 k-points) on 16 vCPUs (AMD EPYC), summing to 6.4 min.", "BoltzTraP2, band interpolation and Boltzmann transport, 5 runs (12 atoms, 10 bands): from 2 s (48 irreducible k-points) to 15 s (1,638 irreducible k-points) on 4 vCPUs (Intel Xeon), summing to 25 s.", "Together these used 1.7 vCPU-hours."]}}